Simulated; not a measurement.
{"formula": "Cs2Tl2Sb", "space_group": "C2/c", "property": "Bader charges", "method": {"name": "r²SCAN+rVV10, with Bader's analysis of the density", "program": "our DFT code", "known_error": "In our tests on over 100 crystals, our DFT code's and VASP's mean charges of an element differed by 0.01 e in the median, and by about 0.3 e at most, in perchlorates, where our DFT code's match a calculation with all the electrons."}, "notes": ["A Bader charge is not an oxidation state: in a salt it's usually smaller, and in an alloy it also counts how the atoms share the space.", "Our own script averages the atoms' charges, and gives any maximum of the density on a bond between two like atoms of a non-metal or metalloid to those atoms.", "Electrons between the atoms, as in an electride, count as an atom's unless the density has a maximum there.", "The values leave out spin–orbit coupling.", "The remaining notes are on the crystal's structure and ground state.", "r²SCAN+rVV10 can give a metal moments that are too large, or that the real one lacks, and can choose the wrong order."], "caution": "The crystal's structure or ground state is in some doubt; see the notes after the results.", "structure": {"cell": {"a": 13.156, "b": 8.081, "c": 8.385, "beta": 109.52}, "sites": [["Cs", "8f", 0.1738, 0.0649, 0.1454], ["Tl", "8f", 0.0865, 0.3699, 0.4409], ["Sb", "4e", 0, 0.6953, 0.25]], "relaxed_in": "r²SCAN+rVV10", "starting_structure": "a calculated one from the Alexandria database"}, "values": {"mean_charges_e": {"Cs": 0.68, "Tl": -0.22, "Sb": -0.92}, "mean_basin_volumes_Å3": {"Cs": 41.3, "Tl": 40.0, "Sb": 47.4}}, "ground_state": {"method": "r²SCAN+rVV10", "program": "our DFT code", "energy_above_hull_meV_per_atom": 33, "magnetic_order": "antiferromagnetic"}, "notes_on_the_results": {"notes": ["The remaining notes are on the crystal's structure and ground state.", "The ground state's bands, in r²SCAN+rVV10, touch or overlap only slightly, and that functional can close a real gap.", "Spin–orbit coupling takes the ground state's density of states at the Fermi level from 0.07 to 0.17 per eV per atom."]}, "run_times": {"this_property": ["Our DFT code, r²SCAN+rVV10 single point with Bader charges (10 atoms, 245 k-points, spin-polarised): 2.6 min on 16 vCPUs (Intel Xeon)."]}}